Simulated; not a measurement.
{"series": "Zr(MeCp)2* + H* → Zr(MeCp)* + MeCpH* (MeCpH is 1-methylcyclopentadiene, C6H8) (MeCp is methylcyclopentadienyl, C6H7), on the clean faces of conductors", "what_changes": "the face", "about": "These values are gathered from the members' own records, and the series may have further members that aren't given here. A pair of members is compared in the methods that have both. The methods disagree on it if two put it in opposite orders, each by more than any stated margin, and it's otherwise too close to tell if one is within that margin. Signs are counted likewise. A percentage is null where the mean size is within the margin. Agreement between methods doesn't show that they're right.", "quantities": [{"quantity": "the reaction's energy, in eV", "methods_and_checks": ["Plane-wave PAW DFT. rev-vdW-DF2 made the structures and vibrations, from starts that learned potentials proposed, and r²SCAN+rVV10, optB88-vdW and RPBE are single points on those structures. optB88-vdW is close kin to rev-vdW-DF2, so their agreement shows little, and RPBE has no dispersion, so it binds large fragments too weakly. A star marks what is adsorbed. Each fragment is alone in its cell on a clean face, where a film that grows is crowded and rough. Energies are electronic, with no zero-point energy unless they say so. Against 9 binding energies of H, O and small molecules on Ru, Rh and Ir, derived from measurements, the mean absolute error was 0.33 eV (29% of the mean size) in rev-vdW-DF2, 0.49 (43%) in r²SCAN+rVV10, 0.33 (29%) in optB88-vdW and 0.29 (25%) in RPBE. In rev-vdW-DF2, all of them were too strong. RPBE's error is mostly that of NH₃ and two alkanes, which it binds too weakly or not at all. In rev-vdW-DF2, 7 differences between them of over 0.2 eV (0.61 on average) were 25% off, and 100% had the right sign. So rev-vdW-DF2 missed our pass mark (0.2 eV and 25%, with differences under 50% off and 85% right in sign). Trends between faces are barely tested. No measured case had a halogen, a precursor or a large ligand, or was on Mo or a compound. In all 26 whole reactions that were checked against tabulated enthalpies (of metal halides, carbonyls and RuO₄), all four methods put the way from the gaseous precursor to the film too far uphill, by a mean 1.6 to 1.9 eV a molecule (47% to 57% of the mean size). Their spread doesn't show this error, and how it's shared among the steps is unknown."], "members": [{"member": "D0₂₃-ZrAl₃(110)", "rev-vdW-DF2": -0.11, "r²SCAN+rVV10": 0.0, "optB88-vdW": -0.16, "RPBE": -0.45}, {"member": "ZrSi₂(021)", "rev-vdW-DF2": -0.19, "r²SCAN+rVV10": -0.21, "optB88-vdW": -0.1, "RPBE": -0.01}], "agreement": {"margin": 0.05, "all methods but RPBE": {"on_each_member's_sign": {"agree": 1, "disagree": 0, "too_close_to_tell": 1}, "on_each_pair's_order": {"agree": 0, "disagree": 1}}, "all methods": {"on_each_member's_sign": {"agree": 0, "disagree": 0, "too_close_to_tell": 2}, "on_each_pair's_order": {"agree": 0, "disagree": 1}}, "r²SCAN+rVV10 against rev-vdW-DF2": {"on_each_member's_sign": {"agree": 1, "disagree": 0, "too_close_to_tell": 1}, "on_each_pair's_order": {"agree": 1, "disagree": 0}, "mean_difference": 0.045, "mean_absolute_difference_as_percent_of_the_mean_size": 43.3, "mean_absolute_difference_in_changes_between_members_as_percent_of_their_mean_size": 162.5}, "optB88-vdW against rev-vdW-DF2": {"on_each_member's_sign": {"agree": 2, "disagree": 0}, "on_each_pair's_order": {"agree": 0, "disagree": 1}, "mean_difference": 0.02, "mean_absolute_difference_as_percent_of_the_mean_size": 46.7, "mean_absolute_difference_in_changes_between_members_as_percent_of_their_mean_size": 175.0}, "RPBE against rev-vdW-DF2": {"on_each_member's_sign": {"agree": 1, "disagree": 0, "too_close_to_tell": 1}, "on_each_pair's_order": {"agree": 0, "disagree": 1}, "mean_difference": -0.08, "mean_absolute_difference_as_percent_of_the_mean_size": 173.3, "mean_absolute_difference_in_changes_between_members_as_percent_of_their_mean_size": 650.0}}}, {"quantity": "the barrier, as the rise from the reactants to the highest of them, the top and the products, in eV", "methods_and_checks": ["Plane-wave PAW DFT. rev-vdW-DF2 made the structures and vibrations, from starts that learned potentials proposed, and r²SCAN+rVV10, optB88-vdW and RPBE are single points on those structures. optB88-vdW is close kin to rev-vdW-DF2, so their agreement shows little, and RPBE has no dispersion, so it binds large fragments too weakly. A star marks what is adsorbed. Each fragment is alone in its cell on a clean face, where a film that grows is crowded and rough. Energies are electronic, with no zero-point energy unless they say so. Against 15 barriers of small molecules on Ru, Rh, Ir and NiAl, derived from measurements (three are those of functionals that match molecular beams, one of them RPBE), the mean absolute error was 0.41 eV (46% of the mean size) in rev-vdW-DF2, 0.50 (55%) in r²SCAN+rVV10, 0.35 (39%) in optB88-vdW and 0.16 (18%) in RPBE. On average rev-vdW-DF2 put the 7 from the gas 0.56 eV (77%) too low, the 5 splittings on the surface 0.29 eV (31%) too low and the 3 recombinations 0.28 eV (22%) too high. In rev-vdW-DF2, 29 differences between them of over 0.2 eV (0.87 on average) were 58% off, and 86% had the right sign. So rev-vdW-DF2 missed our pass mark (0.2 eV and 25%, with differences under 50% off and 85% right in sign). RPBE met it. Trends between faces are barely tested. No measured case had a halogen, a precursor or a large ligand, or was on Mo or a silicide. In all 26 whole reactions that were checked against tabulated enthalpies (of metal halides, carbonyls and RuO₄), all four methods put the way from the gaseous precursor to the film too far uphill, by a mean 1.6 to 1.9 eV a molecule (47% to 57% of the mean size). Their spread doesn't show this error, and how it's shared among the steps is unknown."], "members": [{"member": "D0₂₃-ZrAl₃(110)", "note": "The Zr–C distance is already 2.98 Å in the minimum before this saddle, which is past what counts as a bond. ", "rev-vdW-DF2": 0.72, "r²SCAN+rVV10": 0.78, "optB88-vdW": 0.77, "RPBE": 0.8}, {"member": "ZrSi₂(021)", "rev-vdW-DF2": 2.19, "r²SCAN+rVV10": 2.3, "optB88-vdW": 2.17, "RPBE": 1.91}], "agreement": {"margin": 0.05, "all methods but RPBE": {"on_each_member's_sign": {"agree": 2, "disagree": 0}, "on_each_pair's_order": {"agree": 1, "disagree": 0}}, "all methods": {"on_each_member's_sign": {"agree": 2, "disagree": 0}, "on_each_pair's_order": {"agree": 1, "disagree": 0}}, "r²SCAN+rVV10 against rev-vdW-DF2": {"on_each_member's_sign": {"agree": 2, "disagree": 0}, "on_each_pair's_order": {"agree": 1, "disagree": 0}, "mean_difference": 0.085, "mean_absolute_difference_as_percent_of_the_mean_size": 5.8, "mean_absolute_difference_in_changes_between_members_as_percent_of_their_mean_size": 3.4}, "optB88-vdW against rev-vdW-DF2": {"on_each_member's_sign": {"agree": 2, "disagree": 0}, "on_each_pair's_order": {"agree": 1, "disagree": 0}, "mean_difference": 0.015, "mean_absolute_difference_as_percent_of_the_mean_size": 2.4, "mean_absolute_difference_in_changes_between_members_as_percent_of_their_mean_size": 4.8}, "RPBE against rev-vdW-DF2": {"on_each_member's_sign": {"agree": 2, "disagree": 0}, "on_each_pair's_order": {"agree": 1, "disagree": 0}, "mean_difference": -0.1, "mean_absolute_difference_as_percent_of_the_mean_size": 12.4, "mean_absolute_difference_in_changes_between_members_as_percent_of_their_mean_size": 24.5}}}]}